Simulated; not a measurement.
{"formula": "NiSbF", "space_group": "Pmn2_1", "property": "plasma frequency and Fermi velocity", "method": {"name": "r²SCAN", "program": "The DFT code and BoltzTraP2 26.3.1", "known_error": "In our tests on 28 metals, its plasma frequencies missed the measured ones by 13% in the median and were mostly too high, most of all in the magnets Fe and FeSn, at 1.7 and 2.6 times the measured."}, "notes": ["BoltzTraP2 interpolated the bands from 1440 irreducible k-points. The sums over the Fermi surface are at 300 K, without spin–orbit coupling. The plasma frequency is Drude's, unscreened. All electrons are taken to have one mean free path λ, which isn't calculated. Correlations that make electrons heavier are left out.", "These are the figures of the magnetic order that is given, and can change much with that order.", "The remaining notes are on the crystal's structure and ground state.", "Without a U, r²SCAN can turn an insulating oxide or halide with moments into a metal.", "r²SCAN can give a metal moments that are too large, or that the real one lacks, and can choose the wrong order."], "caution": "The crystal's structure or ground state is in some doubt; see the notes after the results.", "values": {"plasma_frequency_eV": 1.66, "rms_fermi_velocity_1e5_m_per_s": 2.93, "resistivity_times_mean_free_path_1e-16_ohm_m2": 59.1, "lowest_plasma_frequency_eV": 0.69, "highest_plasma_frequency_eV": 2.26, "resistivity_times_mean_free_path_along_best_axis_1e-16_ohm_m2": 34.6, "resistivity_times_mean_free_path_along_worst_axis_1e-16_ohm_m2": 237}, "structure": {"cell": {"a": 3.547, "b": 6.05, "c": 4.73}, "sites": [["Ni", "2a", 0, 0.1865, 0], ["Sb", "2a", 0, 0.5724, 0.2392], ["F", "2a", 0, 0.946, 0.7081]], "relaxed_in": "r²SCAN", "starting_structure": "a calculated one from the Open Quantum Materials Database"}, "ground_state": {"method": "r²SCAN", "program": "dft", "energy_above_hull_meV_per_atom": 446, "magnetic_order": "antiferromagnetic"}, "notes_on_the_results": {"notes": ["The plasma frequency is 2.26 eV along a, 1.63 along c and 0.69 along b, with a root mean square of 1.66. On their own k-mesh, these sums have 0.21 states per eV and atom at the Fermi level.", "The resistivity times λ is 34.6 × 10⁻¹⁶ Ω m² along a, 56.8 along c and 237 along b, with a harmonic mean of 59.1.", "The remaining notes are on the crystal's structure and ground state.", "The crystal's relaxation moved far from the starting structure."]}, "run_times": {"this_property": ["r²SCAN single point with band energies, 6 runs (6 atoms, 840 k-points, spin-polarised): from 18 s (bands at 320 k-points) to 37 s (bands at 720 k-points) on 16 vCPUs (AMD EPYC), summing to 2.8 min.", "BoltzTraP2, band interpolation and Boltzmann transport, 3 runs (6 atoms, 6 bands): from 4 s (215 irreducible k-points) to 11 s (1,440 irreducible k-points) on 4 vCPUs (AMD EPYC), summing to 20 s.", "Together these used 45 vCPU-minutes."]}}